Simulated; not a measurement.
{"material": "amorphous Sc₀.₈Y₀.₂O₁.₅ on monolayer MoS₂", "family": "amorphous insulators on monolayer channels", "design": {"channel": "MoS2", "host": "Sc", "guest": "Y", "share": 0.2, "nitrogen": 0}, "what": "one periodic stack of amorphous Sc₀.₈Y₀.₂O₁.₅ and monolayer MoS₂, with two interfaces", "formula": "Mo12Sc37Y9H8O73S24", "method": "A stack is periodic, with one perfect trigonal prismatic sheet of 12 formula units between the two faces of a film of the insulator. The film was melted and quenched alone by the learned potential PET-MAD, with every mass set to 25 u, and four hydrogens on each face, which extra anions balance (two H₂O in an oxide). Restraints kept it within 21 Å, the anions apart, and each hydrogen on an anion near its face. That potential, with D3's dispersion, laid the sheet on the film and set the stack's height. Then r²SCAN+rVV10 relaxed its atoms for up to about eight steps at Γ, and r²SCAN at one other k-point lined up the sheet and the film's middle by the potentials at their atoms. The insulator's edges are medians over 5 cells of the glass alone, which PET-MAD quenched and r²SCAN relaxed. They are from PBE0 with 1/ε∞ of exact exchange, in one snapshot of PET-MAD's zero-point and 300 K vibrations. The sheet is cut from the 2H crystal, as r²SCAN+rVV10 relaxes that. Its edges are the free sheet's in HSE06, each moved as spin–orbit coupling moves r²SCAN's. The code is our DFT code, but for the crystal, the spin–orbit shifts and the glass's ε∞, which are VASP's. VASP is version 6.6.1, in our patched build r9 for the channel, and our patched build r10 for the permittivity. Stacks and cells of the glass are tested by their structures, with limits of our own, and those that fail are left out of the means. A stack fails if its film flew apart in the melt, if its film is polarised, if it holds a molecule of N₂, or if it partly crystallised. A cell of the glass fails for either of the last two reasons, and also counts as partly crystallised if neighbouring cations' bond-order vectors q₆ overlap by over 0.5 on average. One with a bond between two anions is also run in r²SCAN on 2×2×2 k-points, and fails unless it has a gap of at least 0.5 eV there. Any that fail several tests are counted under only one. The method's own check against measurements was made without these tests. A film counts as polarised if its ions' formal charges, such as −2 for O, add up to a dipole of over 15 e Å, or if its potential varies by over 1 eV with depth. That potential is r²SCAN's at the atoms, less the bulk glass's, averaged over each of six layers 3 Å deep, and without the part that the two surfaces share in the median of this design's films. PET-MAD gives forces in two ways, as the gradient of its energy and by a quicker direct prediction, which needn't agree with it. The glass alone was quenched with the gradient. The stacks, and the glasses in the method's own check against measurements, were quenched with the direct forces.", "check_against_measurements": {"summary": "This method failed its check, against 20 barriers for holes by photoemission on MoS₂ and WS₂ of one or more layers. A change of insulator was 1.31 eV off (root mean square), where 0.5 was allowed and predicting no change gives 1.28. The values were 1.0 eV off, and the worst, one each of TiO₂ and ZnO, 2.5 eV. Three changes of channel on silica were 0.95 eV off, against 0.57. Six conduction edges by internal photoemission were from 0.4 eV too low to 1.4 eV too high. These figures are from before hydrogen was tethered to the anions in the melt. The channel's gap, which the barrier for electrons subtracts, is unchecked, as are the density, the permittivity and the bonds.", "properties": {}}, "caveats": ["A stack has a gap if r²SCAN gives it over 0.3 eV at its one k-point. The others are averaged in, and the mean is unsound if they are the majority.", "By our own rule, a cell is partly crystallised if its cations' strongest Bragg peak is over half a perfect crystal's. Glassy ones have 0.15 to 0.4 of it, and some lie between.", "The hybrid's gaps of these glasses can miss those of real films by about 2 eV either way. Silica's is 9.9 eV against a measured 8.9 (Afanas'ev and Stesmans, 2000).", "The quick quench leaves defects in some films, such as molecules of water, or silicon with under four anions."], "caution": "Some of these results are doubtful; see the notes after them.", "this_stack": {"electron_barrier_ev": 3.319, "hole_barrier_ev": 0.492, "r2scan_gap_at_one_k_point_ev": 1.523}, "mean_of_all_stacks": {"electron_barrier_ev": 3.258, "hole_barrier_ev": 0.554, "percent_with_a_gap": 100.0}, "stacks_in_the_mean": "14 of 16", "partly_crystallised": false, "strongest_bragg_peak_of_the_cations": 0.279, "closest_pair_across_without_hydrogen": {"atoms": "S–O", "angstrom": 3.03}, "hydrogens_on_no_anion": 0, "oxygens_with_two_or_more_hydrogens": 0, "quench_ps": 14.7, "structure_from_learned_potential": {"lattice_angstrom": [[11.0, 0.0, 0.0], [-5.5, 9.526, 0.0], [0.0, 0.0, 23.542]], "sites_fractional": [["Mo", 0.1712, 0.6765, 0.0682], ["S", 0.8382, 0.3406, 0.0037], ["S", 0.8388, 0.3417, 0.1351], ["Mo", 0.3386, 0.0087, 0.0689], ["S", 0.0047, 0.6754, 0.0024], ["S", 0.0054, 0.6762, 0.135], ["Mo", 0.1715, 0.1747, 0.0688], ["S", 0.8391, 0.8426, 0.0025], ["S", 0.84, 0.8418, 0.1345], ["Mo", 0.338, 0.5086, 0.0688], ["S", 0.0055, 0.1754, 0.0027], ["S", 0.0064, 0.1765, 0.1354], ["Mo", 0.5045, 0.8426, 0.0686], ["S", 0.1713, 0.5088, 0.0025], ["S", 0.1681, 0.5098, 0.1335], ["Mo", 0.5046, 0.3417, 0.0686], ["S", 0.1723, 0.0088, 0.0026], ["S", 0.1719, 0.0085, 0.1351], ["Mo", 0.6725, 0.6762, 0.0685], ["S", 0.3378, 0.3417, 0.0026], ["S", 0.338, 0.3401, 0.1343], ["Mo", 0.839, 0.0091, 0.0688], ["S", 0.505, 0.6759, 0.0027], ["S", 0.5078, 0.6781, 0.1343], ["Mo", 0.6711, 0.1755, 0.0689], ["S", 0.3386, 0.8427, 0.0024], ["S", 0.3378, 0.8419, 0.1347], ["Mo", 0.8381, 0.5087, 0.0691], ["S", 0.5051, 0.1755, 0.0027], ["S", 0.5048, 0.1759, 0.135], ["Mo", 0.0059, 0.8421, 0.0686], ["S", 0.6707, 0.5091, 0.0028], ["S", 0.6704, 0.5097, 0.1346], ["Mo", 0.0046, 0.3412, 0.0686], ["S", 0.6716, 0.009, 0.0027], ["S", 0.6706, 0.0094, 0.1343], ["O", 0.4152, 0.5588, 0.557], ["Y", 0.8509, 0.3284, 0.3054], ["O", 0.8795, 0.4657, 0.663], ["O", 0.3457, 0.0431, 0.4835], ["Y", 0.2255, 0.3212, 0.301], ["Sc", 0.807, 0.2361, 0.5283], ["Sc", 0.5697, 0.3593, 0.2928], ["Sc", 0.2355, 0.2929, 0.4486], ["O", 0.2165, 0.7548, 0.5051], ["Y", 0.7767, 0.5918, 0.8263], ["O", 0.3105, 0.221, 0.3793], ["Sc", 0.633, 0.7178, 0.741], ["O", 0.0617, 0.0986, 0.4595], ["O", 0.6803, 0.7643, 0.5462], ["O", 0.5026, 0.862, 0.4361], ["Sc", 0.1715, 0.2418, 0.7609], ["O", 0.3814, 0.0122, 0.6009], ["O", 0.3709, 0.7366, 0.6344], ["Sc", 0.9427, 0.6643, 0.7044], ["O", 0.0765, 0.4322, 0.2967], ["O", 0.6691, 0.8584, 0.6759], ["O", 0.6648, 0.2326, 0.5906], ["O", 0.5979, 0.5503, 0.3002], ["Sc", 0.4648, 0.2065, 0.4176], ["O", 0.4394, 0.7192, 0.7626], ["O", 0.174, 0.657, 0.7223], ["O", 0.206, 0.4456, 0.7772], ["O", 0.0085, 0.0636, 0.7189], ["Y", 0.302, 0.3453, 0.5998], ["O", 0.6837, 0.1073, 0.7031], ["O", 0.8267, 0.9132, 0.408], ["O", 0.2575, 0.5062, 0.4515], ["O", 0.7673, 0.2428, 0.8133], ["O", 0.341, 0.8735, 0.8217], ["Sc", 0.2977, 0.5528, 0.6995], ["Sc", 0.2592, 0.9821, 0.7831], ["O", 0.327, 0.5118, 0.2353], ["O", 0.1379, 0.886, 0.3926], ["O", 0.122, 0.8765, 0.7226], ["Sc", 0.7828, 0.3274, 0.7305], ["Sc", 0.2059, 0.9098, 0.5468], ["Sc", 0.0883, 0.9847, 0.6569], ["O", 0.2858, 0.3314, 0.6921], ["Sc", 0.9962, 0.3358, 0.8076], ["O", 0.8094, 0.4649, 0.8867], ["O", 0.9154, 0.3257, 0.4443], ["O", 0.3456, 0.5408, 0.3355], ["O", 0.2381, 0.6897, 0.3775], ["O", 0.6013, 0.7788, 0.3459], ["Sc", 0.4733, 0.378, 0.7288], ["O", 0.4219, 0.0301, 0.368], ["O", 0.5102, 0.3642, 0.589], ["O", 0.897, 0.1747, 0.6018], ["O", 0.1846, 0.4641, 0.6277], ["O", 0.9508, 0.2948, 0.7205], ["O", 0.0688, 0.0811, 0.2965], ["O", 0.149, 0.7816, 0.2839], ["Y", 0.5535, 0.9505, 0.774], ["O", 0.8076, 0.1128, 0.342], ["Sc", 0.5595, 0.5316, 0.515], ["Sc", 0.8534, 0.7539, 0.5759], ["O", 0.6403, 0.2481, 0.4817], ["O", 0.7541, 0.5513, 0.5347], ["O", 0.5793, 0.5258, 0.7853], ["O", 0.8609, 0.6737, 0.4196], ["Sc", 0.7051, 0.673, 0.3687], ["Sc", 0.249, 0.6656, 0.8009], ["O", 0.5979, 0.3118, 0.6959], ["O", 0.7897, 0.6409, 0.6482], ["Sc", 0.7165, 0.4443, 0.6124], ["O", 0.8791, 0.7814, 0.318], ["Sc", 0.4167, 0.6576, 0.4025], ["Sc", 0.0108, 0.0935, 0.5459], ["Sc", 0.102, 0.4682, 0.3914], ["O", 0.4952, 0.5752, 0.6791], ["Sc", 0.8693, 0.957, 0.3115], ["Sc", 0.3112, 0.871, 0.4313], ["O", 0.3247, 0.1936, 0.7752], ["O", 0.0724, 0.9273, 0.8378], ["O", 0.4271, 0.7997, 0.2718], ["O", 0.1028, 0.2881, 0.3837], ["Sc", 0.2339, 0.6542, 0.2882], ["Sc", 0.9214, 0.9619, 0.7937], ["O", 0.9161, 0.9462, 0.6163], ["O", 0.6208, 0.1673, 0.2747], ["O", 0.0083, 0.8775, 0.5208], ["Y", 0.803, 0.4558, 0.444], ["Sc", 0.4867, 0.196, 0.5401], ["Y", 0.2022, 0.5513, 0.5367], ["Sc", 0.9893, 0.8906, 0.4386], ["O", 0.1506, 0.3017, 0.5307], ["Y", 0.2418, 0.0302, 0.3127], ["Sc", 0.5382, 0.7207, 0.6164], ["O", 0.6391, 0.3552, 0.3733], ["Sc", 0.8352, 0.052, 0.6719], ["Y", 0.5693, 0.9677, 0.3286], ["Sc", 0.5369, 0.1205, 0.6582], ["O", 0.9622, 0.4296, 0.5527], ["O", 0.7695, 0.4411, 0.2535], ["O", 0.4025, 0.9859, 0.7188], ["O", 0.0191, 0.1724, 0.8224], ["O", 0.3719, 0.2361, 0.2697], ["O", 0.7207, 0.9031, 0.7945], ["O", 0.7117, 0.8864, 0.2509], ["Sc", 0.2642, 0.8243, 0.6673], ["Sc", 0.9159, 0.1449, 0.4193], ["Sc", 0.5157, 0.6717, 0.2723], ["O", 0.9402, 0.507, 0.3666], ["O", 0.8423, 0.7578, 0.761], ["O", 0.1888, 0.1089, 0.5907], ["Sc", 0.0072, 0.7112, 0.3459], ["O", 0.5788, 0.6416, 0.4422], ["Sc", 0.9824, 0.3714, 0.6343], ["O", 0.0819, 0.5259, 0.8528], ["O", 0.8075, 0.0613, 0.4969], ["O", 0.0895, 0.8035, 0.6201], ["O", 0.8676, 0.5201, 0.7684], ["Sc", 0.6721, 0.86, 0.4705], ["O", 0.4336, 0.3319, 0.4815], ["H", 0.318, 0.4981, 0.195], ["H", 0.7287, 0.9241, 0.213], ["H", 0.6021, 0.1524, 0.2345], ["H", 0.8112, 0.5372, 0.2411], ["H", 0.0072, 0.532, 0.8726], ["H", 0.7557, 0.2975, 0.8436], ["H", 0.7942, 0.4392, 0.926], ["H", 0.0983, 0.9658, 0.8756]]}, "structure_after_r2scan": {"lattice_angstrom": [[11.0, 0.0, 0.0], [-5.5, 9.526, 0.0], [0.0, 0.0, 23.542]], "sites_fractional": [["Mo", 0.1569, 0.6517, 0.0625], ["S", 0.8246, 0.3177, 0.9975], ["S", 0.824, 0.3183, 0.1294], ["Mo", 0.3237, 0.985, 0.0623], ["S", 0.9902, 0.6512, 0.9964], ["S", 0.9905, 0.652, 0.1294], ["Mo", 0.1562, 0.1508, 0.0622], ["S", 0.8244, 0.8186, 0.9956], ["S", 0.8245, 0.8189, 0.1286], ["Mo", 0.3238, 0.4853, 0.0624], ["S", 0.9906, 0.1523, 0.9958], ["S", 0.9901, 0.1509, 0.1291], ["Mo", 0.4897, 0.819, 0.0619], ["S", 0.1573, 0.485, 0.9962], ["S", 0.1573, 0.4855, 0.129], ["Mo", 0.4902, 0.3183, 0.0625], ["S", 0.157, 0.9847, 0.9959], ["S", 0.157, 0.9846, 0.1289], ["Mo", 0.6575, 0.6528, 0.0622], ["S", 0.3235, 0.3183, 0.9959], ["S", 0.3228, 0.3159, 0.1278], ["Mo", 0.824, 0.9854, 0.062], ["S", 0.4901, 0.652, 0.9958], ["S", 0.4923, 0.6547, 0.1281], ["Mo", 0.6567, 0.152, 0.0625], ["S", 0.3226, 0.8181, 0.9957], ["S", 0.3236, 0.8187, 0.1288], ["Mo", 0.8236, 0.4854, 0.0632], ["S", 0.4906, 0.1522, 0.9959], ["S", 0.4901, 0.1517, 0.129], ["Mo", 0.9907, 0.8181, 0.0624], ["S", 0.6561, 0.4855, 0.9969], ["S", 0.6562, 0.4859, 0.1292], ["Mo", 0.9913, 0.3185, 0.0629], ["S", 0.657, 0.9858, 0.9957], ["S", 0.6564, 0.9854, 0.1278], ["O", 0.419, 0.5673, 0.5585], ["Y", 0.8451, 0.3361, 0.3155], ["O", 0.885, 0.4738, 0.6644], ["O", 0.3514, 0.0512, 0.4854], ["Y", 0.2334, 0.3227, 0.3049], ["Sc", 0.8088, 0.2404, 0.53], ["Sc", 0.5699, 0.3611, 0.2963], ["Sc", 0.2416, 0.3004, 0.4508], ["O", 0.218, 0.7616, 0.5075], ["Y", 0.7792, 0.5965, 0.8269], ["O", 0.3263, 0.2368, 0.3792], ["Sc", 0.6386, 0.7255, 0.7426], ["O", 0.0668, 0.1064, 0.4607], ["O", 0.6858, 0.771, 0.5487], ["O", 0.5017, 0.8627, 0.4426], ["Sc", 0.1784, 0.2498, 0.7632], ["O", 0.3818, 0.0206, 0.6034], ["O", 0.3775, 0.7467, 0.6382], ["Sc", 0.9479, 0.6732, 0.7064], ["O", 0.0737, 0.4435, 0.3001], ["O", 0.675, 0.8655, 0.678], ["O", 0.6678, 0.2388, 0.592], ["O", 0.5927, 0.549, 0.3075], ["Sc", 0.4753, 0.2122, 0.4198], ["O", 0.4446, 0.7243, 0.765], ["O", 0.1802, 0.6658, 0.7248], ["O", 0.2097, 0.4526, 0.7787], ["O", 0.0141, 0.0715, 0.7214], ["Y", 0.3063, 0.3544, 0.6015], ["O", 0.688, 0.1138, 0.7045], ["O", 0.8284, 0.9187, 0.4082], ["O", 0.2619, 0.5107, 0.4523], ["O", 0.7733, 0.2512, 0.8142], ["O", 0.3472, 0.8803, 0.8234], ["Sc", 0.3017, 0.5614, 0.7015], ["Sc", 0.2679, 0.9918, 0.7845], ["O", 0.3393, 0.4914, 0.2334], ["O", 0.1409, 0.8949, 0.3946], ["O", 0.1284, 0.8854, 0.7247], ["Sc", 0.7871, 0.3341, 0.7313], ["Sc", 0.2086, 0.9179, 0.5489], ["Sc", 0.095, 0.9955, 0.6592], ["O", 0.288, 0.3375, 0.6935], ["Sc", 0.0016, 0.344, 0.8081], ["O", 0.8045, 0.4655, 0.8875], ["O", 0.9166, 0.3297, 0.4418], ["O", 0.3407, 0.5515, 0.3344], ["O", 0.2458, 0.7008, 0.3806], ["O", 0.5956, 0.7831, 0.3477], ["Sc", 0.4783, 0.3859, 0.7286], ["O", 0.4283, 0.0346, 0.3694], ["O", 0.5153, 0.3747, 0.5911], ["O", 0.9, 0.1818, 0.603], ["O", 0.1889, 0.4734, 0.629], ["O", 0.9553, 0.3007, 0.721], ["O", 0.0745, 0.0859, 0.2992], ["O", 0.1509, 0.7942, 0.287], ["Y", 0.558, 0.9567, 0.7753], ["O", 0.809, 0.116, 0.3426], ["Sc", 0.5647, 0.5402, 0.5175], ["Sc", 0.8597, 0.7631, 0.5792], ["O", 0.6447, 0.2572, 0.4836], ["O", 0.7601, 0.5598, 0.5369], ["O", 0.5852, 0.5325, 0.7857], ["O", 0.862, 0.6835, 0.4214], ["Sc", 0.7072, 0.6852, 0.3718], ["Sc", 0.2551, 0.6729, 0.8033], ["O", 0.6038, 0.3193, 0.6964], ["O", 0.7928, 0.6478, 0.6512], ["Sc", 0.7217, 0.4527, 0.6143], ["O", 0.8747, 0.7859, 0.3173], ["Sc", 0.4191, 0.6653, 0.4046], ["Sc", 0.0148, 0.1015, 0.5476], ["Sc", 0.1061, 0.4741, 0.3928], ["O", 0.4984, 0.5816, 0.6806], ["Sc", 0.8733, 0.9661, 0.3115], ["Sc", 0.316, 0.8771, 0.4343], ["O", 0.3335, 0.2038, 0.7761], ["O", 0.0854, 0.9453, 0.8388], ["O", 0.4221, 0.7961, 0.2688], ["O", 0.1089, 0.2942, 0.3851], ["Sc", 0.2288, 0.6628, 0.2933], ["Sc", 0.927, 0.9705, 0.796], ["O", 0.9221, 0.9559, 0.6188], ["O", 0.6255, 0.174, 0.2741], ["O", 0.0118, 0.8877, 0.5231], ["Y", 0.8122, 0.4676, 0.4489], ["Sc", 0.4901, 0.2047, 0.5424], ["Y", 0.2069, 0.5574, 0.5378], ["Sc", 0.9928, 0.8996, 0.441], ["O", 0.1553, 0.31, 0.5319], ["Y", 0.2479, 0.0337, 0.3152], ["Sc", 0.5426, 0.7284, 0.6187], ["O", 0.6541, 0.3512, 0.3734], ["Sc", 0.8411, 0.0608, 0.6744], ["Y", 0.5708, 0.9704, 0.3242], ["Sc", 0.5411, 0.127, 0.66], ["O", 0.964, 0.4348, 0.552], ["O", 0.7702, 0.4477, 0.2563], ["O", 0.4074, 0.9936, 0.7206], ["O", 0.0238, 0.181, 0.8242], ["O", 0.3758, 0.2362, 0.2691], ["O", 0.7258, 0.9107, 0.7954], ["O", 0.7091, 0.8956, 0.2526], ["Sc", 0.268, 0.8331, 0.6693], ["Sc", 0.9199, 0.1499, 0.4198], ["Sc", 0.5055, 0.6646, 0.2762], ["O", 0.9503, 0.5252, 0.3718], ["O", 0.8489, 0.7657, 0.7641], ["O", 0.1934, 0.1182, 0.5922], ["Sc", 0.0043, 0.7215, 0.3484], ["O", 0.5817, 0.6496, 0.4445], ["Sc", 0.9865, 0.379, 0.6351], ["O", 0.0865, 0.5325, 0.8556], ["O", 0.8138, 0.0682, 0.4981], ["O", 0.0904, 0.8118, 0.6222], ["O", 0.8728, 0.5267, 0.7698], ["Sc", 0.6751, 0.8661, 0.4737], ["O", 0.44, 0.3393, 0.4833], ["H", 0.3487, 0.4561, 0.1974], ["H", 0.7179, 0.9303, 0.2145], ["H", 0.6185, 0.1728, 0.2333], ["H", 0.8133, 0.5474, 0.2501], ["H", 0.0105, 0.5386, 0.874], ["H", 0.7636, 0.3093, 0.8436], ["H", 0.7879, 0.4226, 0.9241], ["H", 0.1148, 0.9932, 0.8748]]}, "definitions": "The barrier for holes is the channel's valence edge less the insulator's, and that for electrons is the insulator's conduction edge less the channel's. By our own rule, the glass's valence edge passes over one filled level for every 20 anions, which in oxides usually puts it 0.2 to 0.7 eV under the highest, and with nitrogen can put it further. Its conduction edge passes over up to as many empty levels that are spread over fewer than ten atoms.", "notes_on_the_results": {"caveats": ["The barriers rest on the dipoles of the film's faces, which the potential and the assumed amount of hydrogen set, and the standard errors leave that out. The potential feels no long-range field, and nothing keeps a film unpolarised. So a stack's barriers are for the film's middle, between faces whose own can differ by up to 1 eV in the stacks that count. An insulator that is grown on a sheet may meet it quite differently, and its screening of the sheet's gap isn't included."]}, "run_times": ["r²SCAN and HSE06 on the channel in our DFT code, 2 runs (3 to 12 atoms): 8 to 30 s each on 16 vCPUs (AMD EPYC, Intel Xeon).", "melt and quench of the film with PET-MAD, 16 runs (127 atoms): 1,062 to 2,477 s each on 4 vCPUs (AMD EPYC, Intel Xeon).", "relaxation of the sheet on the film with PET-MAD and D3, 16 runs (163 atoms): 277 to 875 s each on 4 vCPUs (AMD EPYC, Intel Xeon).", "r²SCAN+rVV10 relaxation of the stack in our DFT code, 16 runs (163 atoms): 62 to 233 s each on 16 vCPUs (AMD EPYC, Intel Xeon).", "melt, quench and vibrations of the glass with PET-MAD, on its energy's gradient, 6 runs (100 atoms): 3,482 to 4,461 s each on 4 vCPUs (AMD EPYC).", "r²SCAN relaxation of the glass in our DFT code, 6 runs (100 atoms): 92 to 617 s each on 16 vCPUs (AMD EPYC, Intel Xeon).", "levels of the glass in our DFT code, once with HSE06 and twice with dielectric-dependent PBE0, 6 runs (100 atoms): 216 to 330 s each on 16 vCPUs (AMD EPYC, Intel Xeon)."]}